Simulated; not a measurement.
{"material": "amorphous Ge₃₃As₃₀Sb₆Te₃₁", "nominal_atomic_percent": {"As": 30.0, "Ge": 33.0, "Sb": 6.0, "Te": 31.0}, "how_its_cells_were_made": "A learned potential (a NEP) cooled 6 melts of about 100 atoms (starting temperature 1200 K) at 0.7 K/ps, under 0.3 GPa, and another, PET-MAD, annealed them. VASP, in r²SCAN+rVV10 without spin, then relaxed each glass's atoms and volume at 0 K. The melts were cooled under a load, which was chosen to bring six trial glasses near their measured densities. So fast a quench leaves more disorder than a real glass has, and the composition may really crystallise or unmix.", "cell": "Number 3 of 6. One cell's values scatter about the glass's.", "atoms_in_the_cell": {"As": 30, "Ge": 33, "Sb": 6, "Te": 31}, "structure": {"method": "A learned potential's quench, last relaxed in r²SCAN+rVV10 by our DFT code.", "cubic_cell_side_angstrom": 14.098, "positions_angstrom": {"As": [[5.14, 13.22, 7.34], [3.38, 10.17, 2.3], [0.53, 2.63, 13.2], [7.63, 13.29, 0.34], [10.1, 7.02, 6.5], [10.61, 2.29, 8.75], [1.16, 8.12, 9.32], [0.77, 9.8, 5.86], [5.62, 2.19, 1.96], [0.27, 5.6, 12.41], [2.97, 12.71, 4.28], [12.93, 9.31, 7.38], [7.12, 10.96, 1.09], [11.15, 5.36, 12.03], [4.08, 2.39, 5.63], [9.43, 4.24, 9.59], [2.74, 5.81, 12.8], [1.5, 11.6, 7.34], [11.36, 10.66, 6.0], [7.47, 10.65, 4.95], [3.38, 1.54, 10.35], [13.78, 2.43, 1.45], [9.86, 2.25, 2.41], [10.77, 12.2, 2.5], [3.48, 7.77, 10.11], [13.78, 6.18, 0.67], [3.15, 0.18, 6.23], [12.47, 7.32, 5.95], [1.99, 4.3, 2.41], [2.56, 7.48, 0.56]], "Ge": [[8.61, 0.57, 9.9], [9.27, 9.99, 9.33], [8.55, 5.19, 12.26], [12.02, 3.41, 6.96], [7.03, 4.16, 8.91], [11.31, 11.5, 0.06], [13.5, 12.42, 13.0], [4.48, 2.2, 13.88], [10.5, 4.78, 5.36], [0.03, 7.83, 11.46], [2.4, 0.25, 2.58], [8.81, 1.37, 6.23], [10.48, 6.42, 8.92], [2.54, 3.71, 0.04], [3.9, 8.32, 3.93], [12.41, 2.87, 10.5], [3.39, 2.46, 3.28], [1.17, 10.6, 9.57], [4.32, 8.37, 7.88], [4.38, 13.45, 9.7], [5.55, 1.97, 11.62], [2.57, 7.99, 6.07], [5.14, 11.73, 3.4], [3.62, 5.33, 9.35], [9.13, 13.99, 2.18], [5.8, 13.79, 1.94], [7.89, 3.2, 1.16], [1.69, 3.4, 9.27], [6.75, 7.76, 7.36], [8.86, 10.67, 2.85], [11.87, 8.96, 4.22], [2.09, 3.45, 6.76], [9.18, 9.56, 6.66]], "Sb": [[11.13, 5.55, 0.71], [1.38, 0.42, 11.88], [11.36, 2.64, 0.2], [11.95, 13.24, 7.24], [12.65, 8.65, 0.47], [9.59, 11.22, 12.09]], "Te": [[9.88, 8.27, 2.69], [13.31, 4.91, 8.82], [7.93, 9.29, 13.3], [4.64, 9.1, 0.27], [3.46, 13.84, 0.16], [14.07, 1.01, 9.31], [14.09, 2.27, 5.68], [13.94, 14.06, 2.26], [7.69, 5.73, 0.94], [5.58, 4.68, 11.17], [6.52, 8.15, 4.4], [7.53, 13.87, 4.34], [6.65, 10.49, 9.68], [8.12, 3.82, 5.05], [8.48, 2.48, 12.8], [6.59, 1.65, 8.32], [3.23, 11.38, 10.95], [5.4, 5.39, 7.18], [6.65, 12.92, 11.13], [12.22, 5.17, 3.5], [12.95, 11.44, 10.46], [11.23, 0.71, 5.02], [11.41, 7.91, 11.37], [11.28, 13.96, 12.9], [1.0, 9.5, 13.26], [13.93, 9.57, 2.81], [4.0, 10.86, 6.84], [9.25, 12.81, 8.06], [1.34, 5.72, 5.66], [8.15, 7.51, 9.97], [4.15, 6.0, 2.49]]}}, "density": {"method": "The volume that VASP's r²SCAN+rVV10 gave after the learned potential's quench.", "known_error": "It was about 4% under the measured density in 32 chalcogenide glasses and films.", "g_per_cm3": 5.53}, "thermal_conductivity": {"method": "Calculated by the harmonic theory of Allen and Feldman, in r²SCAN+rVV10 without spin, by our plane-wave PAW DFT code. That relaxed the cell's atoms again at its volume, to 0.003 eV/Å, and found its force constants by perturbation theory, at 300 eV and Γ. They were interpolated to 4×4×4 wavevectors. The long-ranged forces of the Born charges are left out in this cell, where the filled and empty levels at that k-point, which may be a defect's, lie within 0.5 eV, and the levels there are smeared by 0.05 eV. A mode's diffusivity sums its couplings to the others by the heat flux, and we gave that sum's delta function a Gaussian's standard deviation of 0.37 meV, which is four spacings of the lower half of the modes. The modes have Bose–Einstein statistics, and the structure is frozen at every temperature. Anharmonicity, the long free paths of sound waves, any electrons' heat and a film's interfaces are left out.", "known_error": "It usually reads low, and it failed its check on changes. For about 35 chalcogenide glasses and films at room temperature, it gave a median of about 0.75 of the measured value, and 0.6 to 1.15 for eight in ten. Most bulk selenides read about 0.7, as did Ge₂Sb₂Te₅, the best-measured film, while one laboratory's films and two Te-rich glasses mostly read high. It followed the changes among bulk Ge–Ga–Se glasses, but among like tellurides it did worse than assuming none. Other temperatures are unchecked, and many such glasses soften or crystallise below 600 K.", "at_300_k_w_per_m_k": 0.198, "along_x_y_and_z_at_300_k_w_per_m_k": [0.2, 0.209, 0.184], "by_temperature_w_per_m_k": {"100 K": 0.181, "150 K": 0.191, "200 K": 0.195, "250 K": 0.197, "300 K": 0.198, "400 K": 0.199, "500 K": 0.199, "600 K": 0.2}}, "run_times": ["r²SCAN+rVV10 relaxation, perturbation theory and Allen–Feldman sums in our DFT code (100 atoms): 1,088 s on 16 vCPUs (AMD EPYC)."]}